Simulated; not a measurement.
{"material": "amorphous Al₀.₇Nb₀.₃O₁.₈ on GaN", "family": "amorphous insulators on GaN and silicon carbide", "design": {"channel": "GaN", "host": "Al", "guest": "Nb", "share": 0.3, "nitrogen": 0}, "what": "one periodic stack of amorphous Al₀.₇Nb₀.₃O₁.₈ and GaN(0001), with two interfaces", "formula": "Al28Ga120Nb12H18N120O81", "method": "Quenched from the melt with the learned potential PET-MAD, and partly relaxed in r²SCAN with the channel's inner planes held. The barriers use this stack's line-up, HSE06 edges for the channel, and dielectric-dependent PBE0 edges for the vibrating glass. The channel is two mirrored halves, whose backs are capped with hydrogen and face each other across a gap.", "check_against_measurements": {"summary": "Barriers for holes were compared with 18 photoemission values from three groups, mostly of simple oxides on GaN. A change of insulator within one group's values was 0.63 eV off, against 1.03 eV for predicting no change, but among the metal oxides alone it was hardly better than predicting no change. Barriers for electrons failed the same check (1.6 eV off, no better than no change), and oxynitrides, the interface's own dipole and the other properties are unchecked.", "properties": {"barrier for holes": {"bar": "missed, with an error in a change of 0.63 eV, where 0.5 was allowed and predicting no change gives 1.03", "least_change_taken_as_resolved": "0.65 eV"}}, "failed": {"barrier for electrons": "an error in a change of 1.63 eV, against a bar of 0.50 and 1.60 for predicting no change"}}, "known_limit": "Against 12 measured cases on GaN and SiC, ten of this method's conduction edges were within about 0.8 eV, as often high as low. MgO's was about 3 eV too low, and that of an oxide of Al and Ti 1.5 eV too high. So a change in the barrier for electrons between insulators was no better than predicting none.", "caveats": ["By our own rule, a cell is partly crystallised if its cations' strongest Bragg peak is over half a perfect crystal's. Glassy ones have 0.15 to 0.4 of it, and some lie between.", "The hybrid's gaps of these glasses can miss those of real films by about 2 eV either way. Silica's is 9.9 eV against a measured 8.9 (Afanas'ev and Stesmans, 2000), and MgO's barriers on GaN are 2.3 eV for holes and 0.1 for electrons, against a measured 1.2 and 2.8 (Supardan and colleagues, 2019)."], "against_photoemission": "This very pair wasn't compared. In the check's Al₂O₃ on GaN, the insulator's conduction edge over the channel's valence edge is 0.13 eV above the median of 3 series of measurements (whose values span 0.8 eV), and the barrier for holes is within 0.1 eV of the median of 2 series of measurements (whose values span 0.8 eV). This design may miss by another amount.", "quench_ps": 13.8, "partly_crystallised": false, "strongest_bragg_peak_of_the_cations": 0.214, "barriers_ev": {"electrons": 1.504, "holes": 1.338}, "r2scan_gap_at_one_k_point_ev": 2.377, "largest_force_left_ev_angstrom": 0.126, "structure_from_learned_potential": {"lattice_angstrom": [[9.567, 5.524, 0.0], [-9.567, 5.524, 0.0], [0.0, 0.0, 46.435]], "sites_fractional": [["Ga", 0.0042, 0.5022, 0.603], ["Ga", 0.1642, 0.8286, 0.6032], ["Ga", 0.9934, 0.9967, 0.6055], ["Ga", 0.1689, 0.3341, 0.6053], ["Ga", 0.3336, 0.668, 0.6025], ["Ga", 0.3362, 0.1708, 0.6035], ["Ga", 0.4972, 0.5013, 0.6054], ["Ga", 0.6652, 0.8414, 0.6051], ["Ga", 0.4952, 0.0015, 0.6057], ["Ga", 0.6676, 0.3364, 0.6022], ["Ga", 0.8348, 0.6673, 0.6027], ["Ga", 0.8371, 0.1714, 0.6031], ["N", 0.1676, 0.6663, 0.5886], ["N", 0.3304, 0.001, 0.5905], ["N", 0.1639, 0.1647, 0.5921], ["N", 0.3325, 0.4995, 0.5903], ["N", 0.499, 0.8373, 0.5901], ["N", 0.501, 0.3389, 0.5893], ["N", 0.6655, 0.6708, 0.5925], ["N", 0.8318, 0.002, 0.5899], ["N", 0.6653, 0.1659, 0.5914], ["N", 0.8368, 0.5009, 0.5895], ["N", 0.0006, 0.8356, 0.5902], ["N", 0.0039, 0.3349, 0.5897], ["Ga", 0.1668, 0.6666, 0.5475], ["Ga", 0.3333, 0.0, 0.5485], ["Ga", 0.1659, 0.1661, 0.5491], ["Ga", 0.3331, 0.4994, 0.5484], ["Ga", 0.5002, 0.8343, 0.5484], ["Ga", 0.4999, 0.3344, 0.548], ["Ga", 0.6658, 0.6671, 0.5491], ["Ga", 0.833, 0.9998, 0.5483], ["Ga", 0.6661, 0.1658, 0.5486], ["Ga", 0.8343, 0.5001, 0.5478], ["Ga", 0.0007, 0.8344, 0.5483], ["Ga", 0.001, 0.3337, 0.5481], ["N", 0.0, 0.5, 0.5345], ["N", 0.1667, 0.8333, 0.5345], ["N", 0.0, 0.0, 0.5345], ["N", 0.1667, 0.3333, 0.5345], ["N", 0.3333, 0.6667, 0.5345], ["N", 0.3333, 0.1667, 0.5345], ["N", 0.5, 0.5, 0.5345], ["N", 0.6667, 0.8333, 0.5345], ["N", 0.5, 0.0, 0.5345], ["N", 0.6667, 0.3333, 0.5345], ["N", 0.8333, 0.6667, 0.5345], ["N", 0.8333, 0.1667, 0.5345], ["Ga", 0.0, 0.5, 0.4924], ["Ga", 0.1667, 0.8333, 0.4924], ["Ga", 0.0, 0.0, 0.4924], ["Ga", 0.1667, 0.3333, 0.4924], ["Ga", 0.3333, 0.6667, 0.4924], ["Ga", 0.3333, 0.1667, 0.4924], ["Ga", 0.5, 0.5, 0.4924], ["Ga", 0.6667, 0.8333, 0.4924], ["Ga", 0.5, 0.0, 0.4924], ["Ga", 0.6667, 0.3333, 0.4924], ["Ga", 0.8333, 0.6667, 0.4924], ["Ga", 0.8333, 0.1667, 0.4924], ["N", 0.1667, 0.6667, 0.4786], ["N", 0.3333, 1.0, 0.4786], ["N", 0.1667, 0.1667, 0.4786], ["N", 0.3333, 0.5, 0.4786], ["N", 0.5, 0.8333, 0.4786], ["N", 0.5, 0.3333, 0.4786], ["N", 0.6667, 0.6667, 0.4786], ["N", 0.8333, 1.0, 0.4786], ["N", 0.6667, 0.1667, 0.4786], ["N", 0.8333, 0.5, 0.4786], ["N", 0.0, 0.8333, 0.4786], ["N", 1.0, 0.3333, 0.4786], ["Ga", 0.1667, 0.6667, 0.4364], ["Ga", 0.3333, 1.0, 0.4364], ["Ga", 0.1667, 0.1667, 0.4364], ["Ga", 0.3333, 0.5, 0.4364], ["Ga", 0.5, 0.8333, 0.4364], ["Ga", 0.5, 0.3333, 0.4364], ["Ga", 0.6667, 0.6667, 0.4364], ["Ga", 0.8333, 1.0, 0.4364], ["Ga", 0.6667, 0.1667, 0.4364], ["Ga", 0.8333, 0.5, 0.4364], ["Ga", 0.0, 0.8333, 0.4364], ["Ga", 1.0, 0.3333, 0.4364], ["N", 0.0, 0.5, 0.4227], ["N", 0.1667, 0.8333, 0.4227], ["N", 0.0, 0.0, 0.4227], ["N", 0.1667, 0.3333, 0.4227], ["N", 0.3333, 0.6667, 0.4227], ["N", 0.3333, 0.1667, 0.4227], ["N", 0.5, 0.5, 0.4227], ["N", 0.6667, 0.8333, 0.4227], ["N", 0.5, 0.0, 0.4227], ["N", 0.6667, 0.3333, 0.4227], ["N", 0.8333, 0.6667, 0.4227], ["N", 0.8333, 0.1667, 0.4227], ["Ga", 0.0, 0.5, 0.3805], ["Ga", 0.1667, 0.8333, 0.3805], ["Ga", 0.0, 0.0, 0.3805], ["Ga", 0.1667, 0.3333, 0.3805], ["Ga", 0.3333, 0.6667, 0.3805], ["Ga", 0.3333, 0.1667, 0.3805], ["Ga", 0.5, 0.5, 0.3805], ["Ga", 0.6667, 0.8333, 0.3805], ["Ga", 0.5, 0.0, 0.3805], ["Ga", 0.6667, 0.3333, 0.3805], ["Ga", 0.8333, 0.6667, 0.3805], ["Ga", 0.8333, 0.1667, 0.3805], ["N", 0.1667, 0.6667, 0.3667], ["N", 0.3333, 1.0, 0.3667], ["N", 0.1667, 0.1667, 0.3667], ["N", 0.3333, 0.5, 0.3667], ["N", 0.5, 0.8333, 0.3667], ["N", 0.5, 0.3333, 0.3667], ["N", 0.6667, 0.6667, 0.3667], ["N", 0.8333, 1.0, 0.3667], ["N", 0.6667, 0.1667, 0.3667], ["N", 0.8333, 0.5, 0.3667], ["N", 0.0, 0.8333, 0.3667], ["N", 1.0, 0.3333, 0.3667], ["H", 0.3333, 1.0, 0.3448], ["H", 0.1667, 0.1667, 0.3448], ["H", 0.3333, 0.5, 0.3448], ["H", 0.5, 0.8333, 0.3448], ["H", 0.6667, 0.6667, 0.3448], ["H", 0.6667, 0.1667, 0.3448], ["H", 0.8333, 0.5, 0.3448], ["H", 0.0, 0.8333, 0.3448], ["H", 1.0, 0.3333, 0.3448], ["Ga", 0.9924, 0.5003, 0.0007], ["Ga", 0.1668, 0.8311, 0.0012], ["Ga", 0.995, 0.0023, 0.0016], ["Ga", 0.1675, 0.3295, 0.0007], ["Ga", 0.3283, 0.6609, 0.0001], ["Ga", 0.3272, 0.1627, 0.9998], ["Ga", 0.503, 0.5058, 0.9983], ["Ga", 0.6637, 0.8326, 0.0024], ["Ga", 0.5035, 0.0051, 0.9982], ["Ga", 0.6643, 0.3302, 0.9994], ["Ga", 0.8261, 0.662, 0.9989], ["Ga", 0.8293, 0.1643, 0.0031], ["N", 0.1633, 0.6632, 0.0144], ["N", 0.3332, 0.9996, 0.0137], ["N", 0.1651, 0.1641, 0.0153], ["N", 0.3336, 0.4987, 0.014], ["N", 0.4933, 0.8324, 0.0125], ["N", 0.496, 0.3329, 0.0113], ["N", 0.665, 0.666, 0.0149], ["N", 0.8295, 0.998, 0.0164], ["N", 0.6628, 0.1667, 0.0152], ["N", 0.8276, 0.4983, 0.0146], ["N", 0.9969, 0.8314, 0.0118], ["N", 0.0008, 0.3352, 0.0126], ["Ga", 0.1666, 0.6661, 0.0561], ["Ga", 0.3342, 0.0005, 0.0556], ["Ga", 0.167, 0.1665, 0.0565], ["Ga", 0.3342, 0.5001, 0.0557], ["Ga", 0.4989, 0.8338, 0.0554], ["Ga", 0.4997, 0.3338, 0.0548], ["Ga", 0.6665, 0.666, 0.0561], ["Ga", 0.833, 0.9996, 0.0572], ["Ga", 0.6654, 0.1665, 0.0564], ["Ga", 0.8323, 0.4997, 0.056], ["Ga", 0.9991, 0.8326, 0.0552], ["Ga", 0.0007, 0.3341, 0.0557], ["N", 0.0, 0.5, 0.0697], ["N", 0.1667, 0.8333, 0.0697], ["N", 0.0, 0.0, 0.0697], ["N", 0.1667, 0.3333, 0.0697], ["N", 0.3333, 0.6667, 0.0697], ["N", 0.3333, 0.1667, 0.0697], ["N", 0.5, 0.5, 0.0697], ["N", 0.6667, 0.8333, 0.0697], ["N", 0.5, 0.0, 0.0697], ["N", 0.6667, 0.3333, 0.0697], ["N", 0.8333, 0.6667, 0.0697], ["N", 0.8333, 0.1667, 0.0697], ["Ga", 0.0, 0.5, 0.1119], ["Ga", 0.1667, 0.8333, 0.1119], ["Ga", 0.0, 0.0, 0.1119], ["Ga", 0.1667, 0.3333, 0.1119], ["Ga", 0.3333, 0.6667, 0.1119], ["Ga", 0.3333, 0.1667, 0.1119], ["Ga", 0.5, 0.5, 0.1119], ["Ga", 0.6667, 0.8333, 0.1119], ["Ga", 0.5, 0.0, 0.1119], ["Ga", 0.6667, 0.3333, 0.1119], ["Ga", 0.8333, 0.6667, 0.1119], ["Ga", 0.8333, 0.1667, 0.1119], ["N", 0.1667, 0.6667, 0.1256], ["N", 0.3333, 1.0, 0.1256], ["N", 0.1667, 0.1667, 0.1256], ["N", 0.3333, 0.5, 0.1256], ["N", 0.5, 0.8333, 0.1256], ["N", 0.5, 0.3333, 0.1256], ["N", 0.6667, 0.6667, 0.1256], ["N", 0.8333, 1.0, 0.1256], ["N", 0.6667, 0.1667, 0.1256], ["N", 0.8333, 0.5, 0.1256], ["N", 0.0, 0.8333, 0.1256], ["N", 1.0, 0.3333, 0.1256], ["Ga", 0.1667, 0.6667, 0.1678], ["Ga", 0.3333, 1.0, 0.1678], ["Ga", 0.1667, 0.1667, 0.1678], ["Ga", 0.3333, 0.5, 0.1678], ["Ga", 0.5, 0.8333, 0.1678], ["Ga", 0.5, 0.3333, 0.1678], ["Ga", 0.6667, 0.6667, 0.1678], ["Ga", 0.8333, 1.0, 0.1678], ["Ga", 0.6667, 0.1667, 0.1678], ["Ga", 0.8333, 0.5, 0.1678], ["Ga", 0.0, 0.8333, 0.1678], ["Ga", 1.0, 0.3333, 0.1678], ["N", 0.0, 0.5, 0.1816], ["N", 0.1667, 0.8333, 0.1816], ["N", 0.0, 0.0, 0.1816], ["N", 0.1667, 0.3333, 0.1816], ["N", 0.3333, 0.6667, 0.1816], ["N", 0.3333, 0.1667, 0.1816], ["N", 0.5, 0.5, 0.1816], ["N", 0.6667, 0.8333, 0.1816], ["N", 0.5, 0.0, 0.1816], ["N", 0.6667, 0.3333, 0.1816], ["N", 0.8333, 0.6667, 0.1816], ["N", 0.8333, 0.1667, 0.1816], ["Ga", 0.0, 0.5, 0.2237], ["Ga", 0.1667, 0.8333, 0.2237], ["Ga", 0.0, 0.0, 0.2237], ["Ga", 0.1667, 0.3333, 0.2237], ["Ga", 0.3333, 0.6667, 0.2237], ["Ga", 0.3333, 0.1667, 0.2237], ["Ga", 0.5, 0.5, 0.2237], ["Ga", 0.6667, 0.8333, 0.2237], ["Ga", 0.5, 0.0, 0.2237], ["Ga", 0.6667, 0.3333, 0.2237], ["Ga", 0.8333, 0.6667, 0.2237], ["Ga", 0.8333, 0.1667, 0.2237], ["N", 0.1667, 0.6667, 0.2375], ["N", 0.3333, 1.0, 0.2375], ["N", 0.1667, 0.1667, 0.2375], ["N", 0.3333, 0.5, 0.2375], ["N", 0.5, 0.8333, 0.2375], ["N", 0.5, 0.3333, 0.2375], ["N", 0.6667, 0.6667, 0.2375], ["N", 0.8333, 1.0, 0.2375], ["N", 0.6667, 0.1667, 0.2375], ["N", 0.8333, 0.5, 0.2375], ["N", 0.0, 0.8333, 0.2375], ["N", 1.0, 0.3333, 0.2375], ["H", 0.3333, 1.0, 0.2595], ["H", 0.1667, 0.1667, 0.2595], ["H", 0.3333, 0.5, 0.2595], ["H", 0.5, 0.8333, 0.2595], ["H", 0.6667, 0.6667, 0.2595], ["H", 0.6667, 0.1667, 0.2595], ["H", 0.8333, 0.5, 0.2595], ["H", 0.0, 0.8333, 0.2595], ["H", 1.0, 0.3333, 0.2595], ["O", 0.9108, 0.8013, 0.6941], ["O", 0.3995, 0.4196, 0.7614], ["O", 0.5172, 0.7682, 0.6933], ["Al", 0.7445, 0.7349, 0.8217], ["O", 0.7684, 0.5442, 0.9086], ["O", 0.7734, 0.0654, 0.9164], ["Nb", 0.8732, 0.6332, 0.6792], ["Al", 0.3311, 0.9907, 0.947], ["O", 0.107, 0.0172, 0.8376], ["Al", 0.8773, 0.1562, 0.7111], ["Nb", 0.2507, 0.1086, 0.7755], ["O", 0.6827, 0.8377, 0.9637], ["Al", 0.8219, 0.9907, 0.946], ["Al", 0.5979, 0.1238, 0.7089], ["O", 0.9872, 0.5507, 0.9618], ["O", 0.366, 0.9868, 0.8418], ["O", 0.4071, 0.5906, 0.8617], ["Al", 0.3349, 0.4886, 0.9452], ["Nb", 0.7615, 0.3863, 0.7614], ["Al", 0.2878, 0.4255, 0.8754], ["O", 0.3797, 0.1952, 0.6422], ["O", 0.688, 0.4458, 0.7919], ["O", 0.9646, 0.327, 0.6961], ["Al", 0.365, 0.8284, 0.8374], ["O", 0.5103, 0.7577, 0.7555], ["Al", 0.0227, 0.8703, 0.8128], ["O", 0.5015, 0.0409, 0.9588], ["O", 0.1383, 0.1882, 0.7754], ["O", 0.3472, 0.6748, 0.6423], ["O", 0.5147, 0.2067, 0.6927], ["O", 0.0435, 0.4999, 0.6419], ["Nb", 0.5663, 0.7531, 0.8709], ["O", 0.5936, 0.7085, 0.9081], ["Al", 0.9434, 0.022, 0.8393], ["O", 0.6939, 0.4998, 0.6874], ["O", 0.8967, 0.7115, 0.8275], ["O", 0.1411, 0.3979, 0.7408], ["O", 0.1865, 0.0025, 0.6777], ["O", 0.2096, 0.8237, 0.9618], ["O", 0.17, 0.7956, 0.6418], ["O", 0.4688, 0.48, 0.6455], ["O", 0.6164, 0.4355, 0.7421], ["O", 0.2982, 0.4277, 0.9112], ["O", 0.9836, 0.7918, 0.8859], ["O", 0.8618, 0.9469, 0.8705], ["Nb", 0.4262, 0.0483, 0.8805], ["Nb", 0.0874, 0.5672, 0.8733], ["Al", 0.5538, 0.7881, 0.7936], ["O", 0.2168, 0.5258, 0.6856], ["O", 0.9595, 0.1775, 0.8244], ["O", 0.7944, 0.1277, 0.9653], ["Nb", 0.4287, 0.7932, 0.725], ["O", 0.9054, 0.5089, 0.8628], ["Al", 0.1845, 0.6555, 0.6627], ["O", 0.5973, 0.1551, 0.8985], ["O", 0.6527, 0.8918, 0.6438], ["O", 0.0335, 0.6111, 0.6897], ["O", 0.6809, 0.6407, 0.8572], ["O", 0.1398, 0.6305, 0.9102], ["O", 0.8774, 0.1905, 0.6427], ["O", 0.7152, 0.079, 0.6917], ["Al", 0.2904, 0.9407, 0.6643], ["Al", 0.1561, 0.655, 0.9472], ["O", 0.8549, 0.3623, 0.9206], ["O", 0.4756, 0.8657, 0.8702], ["Al", 0.685, 0.7024, 0.941], ["O", 0.6774, 0.9794, 0.7893], ["O", 0.5062, 0.5525, 0.9591], ["O", 0.4586, 0.9784, 0.6454], ["O", 0.1059, 0.0888, 0.9103], ["Al", 0.281, 0.1594, 0.8424], ["O", 0.3841, 0.1868, 0.873], ["Nb", 0.8455, 0.1285, 0.7861], ["O", 0.9364, 0.0624, 0.6909], ["Nb", 0.0897, 0.5088, 0.7212], ["O", 0.1922, 0.7083, 0.8493], ["O", 0.7792, 0.6218, 0.9604], ["O", 0.6659, 0.3551, 0.6412], ["Nb", 0.8332, 0.6309, 0.8733], ["O", 0.2328, 0.6745, 0.7354], ["O", 0.4029, 0.7733, 0.8071], ["Al", 0.2257, 0.3773, 0.7704], ["O", 0.2786, 0.6069, 0.9603], ["O", 0.3511, 0.1682, 0.7418], ["O", 0.6995, 0.2412, 0.7357], ["O", 0.2411, 0.2952, 0.8484], ["O", 0.6249, 0.6594, 0.7921], ["Al", 0.0181, 0.9678, 0.6776], ["O", 0.8147, 0.2792, 0.7879], ["Al", 0.4775, 0.8325, 0.661], ["Nb", 0.5222, 0.3345, 0.6651], ["O", 0.8863, 0.131, 0.7479], ["O", 0.185, 0.4341, 0.8008], ["O", 0.6956, 0.3324, 0.9606], ["O", 0.8845, 0.9142, 0.8075], ["O", 0.173, 0.3416, 0.6464], ["O", 0.9933, 0.0596, 0.9644], ["Al", 0.5783, 0.501, 0.775], ["O", 0.1377, 0.9177, 0.7837], ["O", 0.3915, 0.3817, 0.6952], ["O", 0.8462, 0.8574, 0.9274], ["O", 0.9372, 0.9691, 0.6437], ["O", 0.9372, 0.5055, 0.7455], ["Al", 0.1212, 0.3339, 0.8302], ["O", 0.8629, 0.6607, 0.6411], ["O", 0.2164, 0.3235, 0.9622], ["O", 0.3589, 0.1919, 0.8076], ["O", 0.3187, 0.8147, 0.6839], ["O", 0.4806, 0.9776, 0.7286], ["O", 0.3075, 0.9532, 0.9103], ["Al", 0.8102, 0.0244, 0.6611], ["Al", 0.1535, 0.1541, 0.9445], ["Al", 0.3245, 0.4591, 0.6688], ["O", 0.6402, 0.8137, 0.8319], ["Al", 0.9614, 0.9351, 0.8988], ["O", 0.2794, 0.1107, 0.9602], ["Nb", 0.7205, 0.1877, 0.9312], ["Al", 0.8168, 0.491, 0.9421], ["O", 0.1216, 0.4199, 0.8634], ["Al", 0.0194, 0.3455, 0.6593], ["Al", 0.44, 0.3438, 0.7288]]}, "structure_after_r2scan": {"lattice_angstrom": [[9.567, 5.524, 0.0], [-9.567, 5.524, 0.0], [0.0, 0.0, 46.435]], "sites_fractional": [["Ga", 0.0057, 0.5019, 0.6032], ["Ga", 0.1643, 0.8278, 0.6034], ["Ga", 0.9937, 0.9965, 0.6054], ["Ga", 0.1695, 0.3337, 0.6054], ["Ga", 0.3344, 0.6685, 0.6024], ["Ga", 0.3374, 0.1705, 0.6038], ["Ga", 0.4978, 0.5012, 0.6055], ["Ga", 0.666, 0.8418, 0.6049], ["Ga", 0.4957, 0.0012, 0.6059], ["Ga", 0.6691, 0.3367, 0.6024], ["Ga", 0.8361, 0.6674, 0.603], ["Ga", 0.8383, 0.1717, 0.6028], ["N", 0.1683, 0.6663, 0.5886], ["N", 0.3309, 0.0006, 0.5907], ["N", 0.1655, 0.1648, 0.5922], ["N", 0.3334, 0.4995, 0.5905], ["N", 0.4997, 0.8377, 0.5899], ["N", 0.5024, 0.3391, 0.5896], ["N", 0.6664, 0.6706, 0.5927], ["N", 0.8328, 0.0023, 0.5897], ["N", 0.6659, 0.166, 0.5915], ["N", 0.838, 0.5011, 0.5896], ["N", 0.0013, 0.8356, 0.5903], ["N", 0.0054, 0.3352, 0.5896], ["Ga", 0.1668, 0.6666, 0.5476], ["Ga", 0.3332, 1.0, 0.5487], ["Ga", 0.1661, 0.1662, 0.5492], ["Ga", 0.3331, 0.4995, 0.5485], ["Ga", 0.5002, 0.8345, 0.5484], ["Ga", 0.5001, 0.3345, 0.5481], ["Ga", 0.666, 0.6672, 0.5492], ["Ga", 0.8333, 1.0, 0.5483], ["Ga", 0.666, 0.1657, 0.5487], ["Ga", 0.8345, 0.5002, 0.548], ["Ga", 0.0008, 0.8344, 0.5484], ["Ga", 0.0013, 0.3338, 0.5481], ["N", 0.0, 0.5, 0.5345], ["N", 0.1667, 0.8333, 0.5345], ["N", 0.0, 0.0, 0.5345], ["N", 0.1667, 0.3333, 0.5345], ["N", 0.3333, 0.6667, 0.5345], ["N", 0.3333, 0.1667, 0.5345], ["N", 0.5, 0.5, 0.5345], ["N", 0.6667, 0.8333, 0.5345], ["N", 0.5, 0.0, 0.5345], ["N", 0.6667, 0.3333, 0.5345], ["N", 0.8333, 0.6667, 0.5345], ["N", 0.8333, 0.1667, 0.5345], ["Ga", 0.0, 0.5, 0.4924], ["Ga", 0.1667, 0.8333, 0.4924], ["Ga", 0.0, 0.0, 0.4924], ["Ga", 0.1667, 0.3333, 0.4924], ["Ga", 0.3333, 0.6667, 0.4924], ["Ga", 0.3333, 0.1667, 0.4924], ["Ga", 0.5, 0.5, 0.4924], ["Ga", 0.6667, 0.8333, 0.4924], ["Ga", 0.5, 0.0, 0.4924], ["Ga", 0.6667, 0.3333, 0.4924], ["Ga", 0.8333, 0.6667, 0.4924], ["Ga", 0.8333, 0.1667, 0.4924], ["N", 0.1667, 0.6667, 0.4786], ["N", 0.3333, 1.0, 0.4786], ["N", 0.1667, 0.1667, 0.4786], ["N", 0.3333, 0.5, 0.4786], ["N", 0.5, 0.8333, 0.4786], ["N", 0.5, 0.3333, 0.4786], ["N", 0.6667, 0.6667, 0.4786], ["N", 0.8333, 1.0, 0.4786], ["N", 0.6667, 0.1667, 0.4786], ["N", 0.8333, 0.5, 0.4786], ["N", 0.0, 0.8333, 0.4786], ["N", 1.0, 0.3333, 0.4786], ["Ga", 0.1667, 0.6667, 0.4364], ["Ga", 0.3333, 1.0, 0.4364], ["Ga", 0.1667, 0.1667, 0.4364], ["Ga", 0.3333, 0.5, 0.4364], ["Ga", 0.5, 0.8333, 0.4364], ["Ga", 0.5, 0.3333, 0.4364], ["Ga", 0.6667, 0.6667, 0.4364], ["Ga", 0.8333, 1.0, 0.4364], ["Ga", 0.6667, 0.1667, 0.4364], ["Ga", 0.8333, 0.5, 0.4364], ["Ga", 0.0, 0.8333, 0.4364], ["Ga", 1.0, 0.3333, 0.4364], ["N", 0.0, 0.5, 0.4227], ["N", 0.1667, 0.8333, 0.4227], ["N", 0.0, 0.0, 0.4227], ["N", 0.1667, 0.3333, 0.4227], ["N", 0.3333, 0.6667, 0.4227], ["N", 0.3333, 0.1667, 0.4227], ["N", 0.5, 0.5, 0.4227], ["N", 0.6667, 0.8333, 0.4227], ["N", 0.5, 0.0, 0.4227], ["N", 0.6667, 0.3333, 0.4227], ["N", 0.8333, 0.6667, 0.4227], ["N", 0.8333, 0.1667, 0.4227], ["Ga", 0.0, 0.5, 0.3805], ["Ga", 0.1667, 0.8333, 0.3805], ["Ga", 0.0, 0.0, 0.3805], ["Ga", 0.1667, 0.3333, 0.3805], ["Ga", 0.3333, 0.6667, 0.3805], ["Ga", 0.3333, 0.1667, 0.3805], ["Ga", 0.5, 0.5, 0.3805], ["Ga", 0.6667, 0.8333, 0.3805], ["Ga", 0.5, 0.0, 0.3805], ["Ga", 0.6667, 0.3333, 0.3805], ["Ga", 0.8333, 0.6667, 0.3805], ["Ga", 0.8333, 0.1667, 0.3805], ["N", 0.1667, 0.6667, 0.3667], ["N", 0.3333, 1.0, 0.3667], ["N", 0.1667, 0.1667, 0.3667], ["N", 0.3333, 0.5, 0.3667], ["N", 0.5, 0.8333, 0.3667], ["N", 0.5, 0.3333, 0.3667], ["N", 0.6667, 0.6667, 0.3667], ["N", 0.8333, 1.0, 0.3667], ["N", 0.6667, 0.1667, 0.3667], ["N", 0.8333, 0.5, 0.3667], ["N", 0.0, 0.8333, 0.3667], ["N", 1.0, 0.3333, 0.3667], ["H", 0.3333, 1.0, 0.3448], ["H", 0.1667, 0.1667, 0.3448], ["H", 0.3333, 0.5, 0.3448], ["H", 0.5, 0.8333, 0.3448], ["H", 0.6667, 0.6667, 0.3448], ["H", 0.6667, 0.1667, 0.3448], ["H", 0.8333, 0.5, 0.3448], ["H", 0.0, 0.8333, 0.3448], ["H", 1.0, 0.3333, 0.3448], ["Ga", 0.9951, 0.5011, 0.0003], ["Ga", 0.1688, 0.8305, 0.0008], ["Ga", 0.9979, 0.0024, 0.0017], ["Ga", 0.1694, 0.3295, 0.0006], ["Ga", 0.3302, 0.6602, 0.9998], ["Ga", 0.3292, 0.1624, 0.9998], ["Ga", 0.5048, 0.5057, 0.9983], ["Ga", 0.6661, 0.8326, 0.0021], ["Ga", 0.5053, 0.0047, 0.9984], ["Ga", 0.667, 0.3299, 0.9991], ["Ga", 0.8276, 0.6614, 0.9988], ["Ga", 0.8308, 0.1639, 0.0032], ["N", 0.1658, 0.6632, 0.0142], ["N", 0.3346, 0.9992, 0.0137], ["N", 0.1676, 0.1646, 0.0153], ["N", 0.3354, 0.4986, 0.0139], ["N", 0.4955, 0.8319, 0.0124], ["N", 0.4986, 0.3329, 0.0112], ["N", 0.6668, 0.6659, 0.0148], ["N", 0.8319, 0.9979, 0.0163], ["N", 0.6648, 0.1666, 0.0152], ["N", 0.83, 0.4982, 0.0144], ["N", 0.999, 0.831, 0.0117], ["N", 0.0026, 0.3354, 0.0125], ["Ga", 0.1668, 0.666, 0.056], ["Ga", 0.3342, 0.0003, 0.0556], ["Ga", 0.1672, 0.1666, 0.0565], ["Ga", 0.3343, 0.5001, 0.0557], ["Ga", 0.499, 0.8336, 0.0553], ["Ga", 0.5, 0.3337, 0.0547], ["Ga", 0.6667, 0.6661, 0.0561], ["Ga", 0.8331, 0.9995, 0.0571], ["Ga", 0.6655, 0.1667, 0.0563], ["Ga", 0.8325, 0.4998, 0.0559], ["Ga", 0.9993, 0.8324, 0.0551], ["Ga", 0.001, 0.3343, 0.0556], ["N", 0.0, 0.5, 0.0697], ["N", 0.1667, 0.8333, 0.0697], ["N", 0.0, 0.0, 0.0697], ["N", 0.1667, 0.3333, 0.0697], ["N", 0.3333, 0.6667, 0.0697], ["N", 0.3333, 0.1667, 0.0697], ["N", 0.5, 0.5, 0.0697], ["N", 0.6667, 0.8333, 0.0697], ["N", 0.5, 0.0, 0.0697], ["N", 0.6667, 0.3333, 0.0697], ["N", 0.8333, 0.6667, 0.0697], ["N", 0.8333, 0.1667, 0.0697], ["Ga", 0.0, 0.5, 0.1119], ["Ga", 0.1667, 0.8333, 0.1119], ["Ga", 0.0, 0.0, 0.1119], ["Ga", 0.1667, 0.3333, 0.1119], ["Ga", 0.3333, 0.6667, 0.1119], ["Ga", 0.3333, 0.1667, 0.1119], ["Ga", 0.5, 0.5, 0.1119], ["Ga", 0.6667, 0.8333, 0.1119], ["Ga", 0.5, 0.0, 0.1119], ["Ga", 0.6667, 0.3333, 0.1119], ["Ga", 0.8333, 0.6667, 0.1119], ["Ga", 0.8333, 0.1667, 0.1119], ["N", 0.1667, 0.6667, 0.1256], ["N", 0.3333, 1.0, 0.1256], ["N", 0.1667, 0.1667, 0.1256], ["N", 0.3333, 0.5, 0.1256], ["N", 0.5, 0.8333, 0.1256], ["N", 0.5, 0.3333, 0.1256], ["N", 0.6667, 0.6667, 0.1256], ["N", 0.8333, 1.0, 0.1256], ["N", 0.6667, 0.1667, 0.1256], ["N", 0.8333, 0.5, 0.1256], ["N", 0.0, 0.8333, 0.1256], ["N", 1.0, 0.3333, 0.1256], ["Ga", 0.1667, 0.6667, 0.1678], ["Ga", 0.3333, 1.0, 0.1678], ["Ga", 0.1667, 0.1667, 0.1678], ["Ga", 0.3333, 0.5, 0.1678], ["Ga", 0.5, 0.8333, 0.1678], ["Ga", 0.5, 0.3333, 0.1678], ["Ga", 0.6667, 0.6667, 0.1678], ["Ga", 0.8333, 1.0, 0.1678], ["Ga", 0.6667, 0.1667, 0.1678], ["Ga", 0.8333, 0.5, 0.1678], ["Ga", 0.0, 0.8333, 0.1678], ["Ga", 1.0, 0.3333, 0.1678], ["N", 0.0, 0.5, 0.1816], ["N", 0.1667, 0.8333, 0.1816], ["N", 0.0, 0.0, 0.1816], ["N", 0.1667, 0.3333, 0.1816], ["N", 0.3333, 0.6667, 0.1816], ["N", 0.3333, 0.1667, 0.1816], ["N", 0.5, 0.5, 0.1816], ["N", 0.6667, 0.8333, 0.1816], ["N", 0.5, 0.0, 0.1816], ["N", 0.6667, 0.3333, 0.1816], ["N", 0.8333, 0.6667, 0.1816], ["N", 0.8333, 0.1667, 0.1816], ["Ga", 0.0, 0.5, 0.2237], ["Ga", 0.1667, 0.8333, 0.2237], ["Ga", 0.0, 0.0, 0.2237], ["Ga", 0.1667, 0.3333, 0.2237], ["Ga", 0.3333, 0.6667, 0.2237], ["Ga", 0.3333, 0.1667, 0.2237], ["Ga", 0.5, 0.5, 0.2237], ["Ga", 0.6667, 0.8333, 0.2237], ["Ga", 0.5, 0.0, 0.2237], ["Ga", 0.6667, 0.3333, 0.2237], ["Ga", 0.8333, 0.6667, 0.2237], ["Ga", 0.8333, 0.1667, 0.2237], ["N", 0.1667, 0.6667, 0.2375], ["N", 0.3333, 1.0, 0.2375], ["N", 0.1667, 0.1667, 0.2375], ["N", 0.3333, 0.5, 0.2375], ["N", 0.5, 0.8333, 0.2375], ["N", 0.5, 0.3333, 0.2375], ["N", 0.6667, 0.6667, 0.2375], ["N", 0.8333, 1.0, 0.2375], ["N", 0.6667, 0.1667, 0.2375], ["N", 0.8333, 0.5, 0.2375], ["N", 0.0, 0.8333, 0.2375], ["N", 1.0, 0.3333, 0.2375], ["H", 0.3333, 1.0, 0.2595], ["H", 0.1667, 0.1667, 0.2595], ["H", 0.3333, 0.5, 0.2595], ["H", 0.5, 0.8333, 0.2595], ["H", 0.6667, 0.6667, 0.2595], ["H", 0.6667, 0.1667, 0.2595], ["H", 0.8333, 0.5, 0.2595], ["H", 0.0, 0.8333, 0.2595], ["H", 1.0, 0.3333, 0.2595], ["O", 0.9142, 0.8035, 0.6941], ["O", 0.4048, 0.3973, 0.7599], ["O", 0.5203, 0.7697, 0.6929], ["Al", 0.7433, 0.7234, 0.8211], ["O", 0.7759, 0.5442, 0.9084], ["O", 0.7923, 0.0716, 0.9163], ["Nb", 0.8771, 0.6353, 0.6795], ["Al", 0.3355, 0.9905, 0.947], ["O", 0.1115, 0.0046, 0.8362], ["Al", 0.8675, 0.1568, 0.7111], ["Nb", 0.2443, 0.0948, 0.7742], ["O", 0.6887, 0.8369, 0.9634], ["Al", 0.8293, 0.9894, 0.9459], ["Al", 0.6019, 0.1275, 0.7082], ["O", 0.9924, 0.5508, 0.9612], ["O", 0.3465, 0.9735, 0.8419], ["O", 0.4079, 0.5768, 0.8622], ["Al", 0.3383, 0.4856, 0.9448], ["Nb", 0.7725, 0.3687, 0.7625], ["Al", 0.2941, 0.4056, 0.8754], ["O", 0.3859, 0.1998, 0.6423], ["O", 0.6992, 0.4338, 0.7916], ["O", 0.9687, 0.3273, 0.696], ["Al", 0.3614, 0.8234, 0.8357], ["O", 0.5082, 0.7463, 0.7545], ["Al", 0.0224, 0.8588, 0.8117], ["O", 0.5046, 0.0389, 0.9591], ["O", 0.1331, 0.1785, 0.7746], ["O", 0.3492, 0.6789, 0.642], ["O", 0.5176, 0.2214, 0.6965], ["O", 0.0488, 0.498, 0.6417], ["Nb", 0.5646, 0.741, 0.8702], ["O", 0.5946, 0.7057, 0.9078], ["Al", 0.9545, 0.0174, 0.839], ["O", 0.6963, 0.5045, 0.6876], ["O", 0.8965, 0.702, 0.8271], ["O", 0.1471, 0.3972, 0.7415], ["O", 0.1854, 0.0032, 0.6764], ["O", 0.213, 0.8224, 0.9614], ["O", 0.1693, 0.7918, 0.6419], ["O", 0.4712, 0.4805, 0.646], ["O", 0.62, 0.4046, 0.7426], ["O", 0.3075, 0.4158, 0.9113], ["O", 0.9894, 0.791, 0.8855], ["O", 0.8674, 0.9438, 0.8698], ["Nb", 0.4332, 0.0341, 0.8806], ["Nb", 0.0929, 0.5494, 0.873], ["Al", 0.553, 0.7759, 0.7926], ["O", 0.2215, 0.5238, 0.6856], ["O", 0.9747, 0.1717, 0.8236], ["O", 0.7985, 0.1247, 0.9654], ["Nb", 0.4331, 0.794, 0.7247], ["O", 0.914, 0.5051, 0.8628], ["Al", 0.1867, 0.6522, 0.663], ["O", 0.6033, 0.1417, 0.899], ["O", 0.6524, 0.8931, 0.6431], ["O", 0.0339, 0.6076, 0.6898], ["O", 0.6859, 0.6375, 0.8578], ["O", 0.1497, 0.6228, 0.9094], ["O", 0.8809, 0.1921, 0.6421], ["O", 0.711, 0.0776, 0.689], ["Al", 0.2864, 0.9352, 0.6644], ["Al", 0.1612, 0.6541, 0.9463], ["O", 0.8619, 0.3622, 0.9202], ["O", 0.4759, 0.8619, 0.8679], ["Al", 0.6885, 0.701, 0.9406], ["O", 0.6891, 0.962, 0.7873], ["O", 0.5092, 0.5513, 0.9591], ["O", 0.4573, 0.9796, 0.6456], ["O", 0.1093, 0.0879, 0.9101], ["Al", 0.2938, 0.1337, 0.8411], ["O", 0.4029, 0.1796, 0.872], ["Nb", 0.8606, 0.1054, 0.7846], ["O", 0.933, 0.0645, 0.6903], ["Nb", 0.0926, 0.5055, 0.7219], ["O", 0.1969, 0.687, 0.8484], ["O", 0.7822, 0.6204, 0.9601], ["O", 0.6697, 0.3561, 0.6415], ["Nb", 0.8419, 0.629, 0.8729], ["O", 0.2362, 0.6747, 0.7344], ["O", 0.409, 0.7804, 0.8051], ["Al", 0.2364, 0.3688, 0.7694], ["O", 0.2833, 0.6061, 0.9598], ["O", 0.3394, 0.1422, 0.7401], ["O", 0.7322, 0.2375, 0.7322], ["O", 0.2547, 0.2779, 0.8482], ["O", 0.6261, 0.642, 0.791], ["Al", 0.0165, 0.9707, 0.6774], ["O", 0.8255, 0.2568, 0.7863], ["Al", 0.4791, 0.8345, 0.661], ["Nb", 0.5265, 0.3404, 0.6649], ["O", 0.8889, 0.1119, 0.746], ["O", 0.2119, 0.4299, 0.8011], ["O", 0.7017, 0.3312, 0.9603], ["O", 0.8863, 0.9075, 0.8074], ["O", 0.1757, 0.3384, 0.6466], ["O", 0.9988, 0.0557, 0.9641], ["Al", 0.5822, 0.4806, 0.7741], ["O", 0.1301, 0.9035, 0.7817], ["O", 0.3942, 0.375, 0.6953], ["O", 0.8493, 0.8546, 0.9268], ["O", 0.9357, 0.9687, 0.6433], ["O", 0.9444, 0.5004, 0.7469], ["Al", 0.1398, 0.3224, 0.8293], ["O", 0.8673, 0.6599, 0.6412], ["O", 0.2169, 0.3225, 0.9622], ["O", 0.361, 0.1764, 0.8053], ["O", 0.3194, 0.8136, 0.684], ["O", 0.489, 0.9805, 0.7283], ["O", 0.3123, 0.95, 0.9106], ["Al", 0.8089, 0.0259, 0.6607], ["Al", 0.1585, 0.1544, 0.9441], ["Al", 0.3244, 0.4512, 0.67], ["O", 0.6339, 0.7961, 0.8308], ["Al", 0.9654, 0.9337, 0.8984], ["O", 0.2845, 0.1116, 0.96], ["Nb", 0.7304, 0.1871, 0.9312], ["Al", 0.8218, 0.4903, 0.9417], ["O", 0.13, 0.4029, 0.8631], ["Al", 0.0231, 0.3439, 0.6595], ["Al", 0.4485, 0.3143, 0.7264]]}, "definitions": "The barrier for holes is the channel's valence edge less the insulator's, and that for electrons is the insulator's conduction edge less the channel's. By our own rule, the glass's valence edge passes over one filled level for every 20 anions, which in oxides usually puts it 0.2 to 0.7 eV under the highest, and with nitrogen can put it further. Its conduction edge passes over up to as many empty levels that are spread over fewer than ten atoms.", "run_times": ["r²SCAN and HSE06 on the channel's crystal (4 atoms): 11 s on 16 vCPUs (Intel Xeon).", "melt, quench and vibrations of the glass with PET-MAD, 6 runs (112 atoms): 2,189 to 4,916 s each on 4 vCPUs (AMD EPYC).", "r²SCAN relaxation of the glass in the DFT code, 6 runs (112 atoms): 214 to 673 s each on 16 vCPUs (AMD EPYC, Intel Xeon).", "levels of the glass in the DFT code, once with HSE06 and twice with dielectric-dependent PBE0, 6 runs (112 atoms): 176 to 560 s each on 16 vCPUs (AMD EPYC, Intel Xeon).", "melt and quench of the insulator on the channel with PET-MAD, 10 runs (289 atoms): 715 to 1,862 s each on 16 vCPUs (AMD EPYC, Intel Xeon).", "r²SCAN relaxation of the stack in the DFT code, 10 runs (379 atoms): 318 to 769 s each on 16 vCPUs (AMD EPYC, Intel Xeon)."]}